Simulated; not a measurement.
{"formula": "SnF3", "space_group": "Fm-3m", "property": "surface energy and band edges", "of": {"face": "(1 0 0)", "termination": "F, with Sn2F4 at 1.98 Å beneath it as cut"}, "method": {"name": "r²SCAN on a slab, with HSE06 for the band edges that are marked so", "program": "dft", "known_error": "In our tests on ten faces, ionisation energies were on average 0.4 eV off in HSE06 and 0.8 in r²SCAN, and up to 1.1 and 1.7 too low (MgO), and seven faces' affinities 0.3 and 0.4 eV off on average, and up to 0.9 and 1.2; the surface energy is untested."}, "notes": ["The band edges are the crystal's own, and leave out the face's states in the gap.", "The cut breaks 5.3 Sn–F (2.37 Å) bonds per nm², for the two new faces together.", "The slab is bare and stoichiometric. A learned potential (PET-OMat) chose its cut and starting positions, from which r²SCAN relaxed it, with its middle held. A reconstruction may have been missed.", "The values leave out spin–orbit coupling.", "The remaining notes are on the crystal's structure and ground state.", "A real form can lie above another if it is made at high pressure or temperature. DFT can also misrank two forms, as r²SCAN puts rutile above anatase, and hcp Co above bcc.", "The gap of a halide in r²SCAN is typically 25 to 35% too narrow, by our tests."], "caution": "Some of these results are doubtful; see the notes after them.", "structure": {"cell": {"a": 8.703}, "sites": [["Sn", "4a", 0, 0, 0], ["Sn", "4b", 0.5, 0.5, 0.5], ["F", "24e", 0.2273, 0, 0]], "relaxed_in": "r²SCAN", "starting_structure": "a calculated one from the Materials Project", "slab": {"atoms": 40, "thickness_A": 21.8, "surface_cell": {"a": 6.15, "b": 6.15, "gamma": 90.0}}}, "values": {"surface_energy_J_per_m2": 0.095, "ionisation_energy_eV": 7.87, "electron_affinity_eV": 4.48, "ionisation_energy_hse06_eV": 8.31, "electron_affinity_hse06_eV": 4.16, "gap_at_face_eV": 3.18, "filled_surface_states_above_valence_top_eV": 0.21, "tensile_surface_stress_averaged_over_directions_N_per_m": 0.9, "outer_atoms_move_out_from_slab_middle_A": {"F": -0.28}}, "ground_state": {"method": "r²SCAN", "program": "dft", "energy_above_hull_meV_per_atom": 36, "magnetic_order": "none"}, "notes_on_the_results": {"notes": ["The face is weakly bound and r²SCAN lacks long-range dispersion forces, so its surface energy may be too low.", "The remaining notes are on the crystal's structure and ground state.", "The crystal lies 36 meV per atom above another structure of this formula, one built by analogy with a form of SnGeF₆, in space group C2/c."]}, "run_times": {"this_property": ["The learned potential PET-OMat, first guess at the structure, which DFT may not use (8 atoms): 8 s on 4 vCPUs (Intel Xeon).", "The learned potential PET-OMat, screening and relaxations of candidate slabs, 3 runs (at most 128 atoms): from 84 s (1 face) to 4.7 min (7 faces) on 16 vCPUs, summing to 8.1 min.", "r²SCAN relaxation in a fixed cell (24 atoms, 9 k-points, cell with vacuum, 7 steps): 31 s on 4 vCPUs (Intel Xeon 6975P-C).", "r²SCAN relaxation in a fixed cell, 3 runs (cell with vacuum): from 7 s (40 atoms, 9 k-points, 7 steps) to 46 s (48 atoms, 6 k-points, 10 steps) on 16 vCPUs, summing to 63 s.", "r²SCAN single point (24 atoms, 16 k-points, cell with vacuum): 3 s on one H100 GPU.", "r²SCAN single point, 6 runs: from 6 s (8 atoms, 96 k-points) to 60 s (40 atoms, 16 k-points, cell with vacuum) on 4 vCPUs, summing to 2.4 min.", "r²SCAN single point (48 atoms, 8 k-points, cell with vacuum): 20 s on 16 vCPUs (Intel Xeon).", "r²SCAN single point with band energies (40 atoms, 16 k-points, bands at 10 k-points, cell with vacuum): 27 s on 16 vCPUs (Intel Xeon).", "r²SCAN single point with band energies, 2 runs (8 atoms, bands at 1 k-point): 5 s (3×3×3 k-mesh) and 6 s (4×4×4 k-mesh) on 4 vCPUs (Intel Xeon).", "HSE06 single point with band energies, 2 runs (8 atoms, 3×3×3 k-mesh, bands at 2 k-points): 6 to 7 s each on 16 vCPUs (AMD EPYC).", "HSE06 single point (24 atoms, 4 k-points, cell with vacuum): 17 s on 16 vCPUs (Intel Xeon).", "Together these used 3.0 vCPU-hours and 3 s of an H100.", "These runs were for 3 cuts of its faces together."]}}